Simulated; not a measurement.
{"formula": "Co4AuAl5", "space_group": "P4/mmm", "property": "magnetic moments under pressure", "method": {"name": "r²SCAN, from cells of slightly less and more volume with the shape and atoms relaxed, at 0 K", "program": "dft", "known_error": "In our tests of r²SCAN on three strongly magnetic metals, the net moment's fall with pressure was within 12% of the measured one in two of them, but three times too small in YFe₂, and in 29 crystals whose d ln m/d ln V was 1 or more, another meta-GGA found no magnetic order in half, and typically differed by a factor of two in the rest."}, "notes": ["The values leave out spin–orbit coupling.", "The remaining notes are on the crystal's structure and ground state.", "r²SCAN puts the magnetic metals Cr, Fe and Co too low in energy beside many of their compounds, so one that has been made can seem unstable, most of all where that element is among its competing phases.", "r²SCAN can give a metal moments that are too large, or that the real one lacks, and can choose the wrong order."], "caution": "The crystal's structure or ground state is in some doubt; see the notes after the results.", "structure": {"cell": {"a": 2.851, "c": 15.186}, "sites": [["Co", "2g", 0, 0, 0.2186], ["Co", "2g", 0, 0, 0.407], ["Au", "1a", 0, 0, 0], ["Al", "1d", 0.5, 0.5, 0.5], ["Al", "2h", 0.5, 0.5, 0.1281], ["Al", "2h", 0.5, 0.5, 0.3142]], "relaxed_in": "r²SCAN", "starting_structure": "a calculated one from the Alexandria database"}, "values": {"log_moment_slope_with_log_volume": 2.9, "hydrostatic_bulk_modulus_GPa": 168}, "ground_state": {"method": "r²SCAN", "program": "dft", "energy_above_hull_meV_per_atom": 36, "magnetic_order": "antiferromagnetic"}, "notes_on_the_results": {"notes": ["With 2% less and more volume (steps of 0.02 in ln V), and the shape and atoms relaxed, in the same magnetic order, the pressure changes by +3.52 and −3.20 GPa, which is a bulk modulus of 168 GPa. Each 1% of volume changes a by 0.32% and c by 0.37%.", "The integral of the spin density's size, which is 0.33 μB per atom, changes by −5.78% when squeezed and by +5.84% when stretched, so d ln m/d ln V is 2.90.", "The remaining notes are on the crystal's structure and ground state.", "In its magnetic order, a distortion strains the crystal by up to 1.0%, which is averaged out in the structure that is given."]}, "run_times": {"this_property": ["r²SCAN relaxation in a fixed cell, 6 runs (20 atoms, 360 k-points, spin-polarised): from 58 s (3 steps) to 1.9 min (4 steps) on 16 vCPUs (AMD EPYC), summing to 7.5 min."]}}